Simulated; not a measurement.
{"formula": "ZrCrB", "space_group": "P4/nmm", "property": "plasma frequency and Fermi velocity", "method": {"name": "r²SCAN", "program": "The DFT code and BoltzTraP2 26.3.1", "known_error": "In our tests on 28 metals, its plasma frequencies missed the measured ones by 13% in the median and were mostly too high, most of all in the magnets Fe and FeSn, at 1.7 and 2.6 times the measured."}, "notes": ["BoltzTraP2 interpolated the bands from 252 irreducible k-points. The sums over the Fermi surface are at 300 K, without spin–orbit coupling. The plasma frequency is Drude's, unscreened. All electrons are taken to have one mean free path λ, which isn't calculated. Correlations that make electrons heavier are left out.", "These are the figures of the magnetic order that is given, and can change much with that order.", "The remaining notes are on the crystal's structure and ground state.", "r²SCAN puts the magnetic metals Cr, Fe and Co too low in energy beside many of their compounds, so one that has been made can seem unstable, most of all where that element is among its competing phases."], "caution": "The crystal's structure or ground state is in some doubt; see the notes after the results.", "values": {"plasma_frequency_eV": 4.2, "rms_fermi_velocity_1e5_m_per_s": 3.81, "resistivity_times_mean_free_path_1e-16_ohm_m2": 12.1, "lowest_plasma_frequency_eV": 2.85, "highest_plasma_frequency_eV": 4.73, "resistivity_times_mean_free_path_along_best_axis_1e-16_ohm_m2": 9.43, "resistivity_times_mean_free_path_along_worst_axis_1e-16_ohm_m2": 27.8}, "structure": {"origin_choice": 2, "cell": {"a": 3.372, "c": 6.779}, "sites": [["Zr", "2c", 0.25, 0.25, 0.3521], ["Cr", "2a", 0.75, 0.25, 0], ["B", "2c", 0.25, 0.25, 0.7784]], "relaxed_in": "r²SCAN", "starting_structure": "a calculated one from the Alexandria database"}, "ground_state": {"method": "r²SCAN", "program": "dft", "energy_above_hull_meV_per_atom": 136, "magnetic_order": "antiferromagnetic", "kind_of_order_is_decided_in_this_method": false}, "notes_on_the_results": {"notes": ["The plasma frequency is 4.73 eV in the ab plane and 2.85 along c, with a root mean square of 4.20. On their own k-mesh, these sums have 0.60 states per eV and atom at the Fermi level.", "The resistivity times λ is 9.43 × 10⁻¹⁶ Ω m² in the ab plane and 27.8 along c, with a harmonic mean of 12.1.", "The remaining notes are on the crystal's structure and ground state.", "The magnetic order is undecided, since the lowest states are too close to rank with confidence. DFT often gives a metal weak moments that the real one lacks, so this one's may not be real."]}, "run_times": {"this_property": ["r²SCAN single point with band energies (6 atoms, 1,152 k-points, bands at 105 k-points, spin-polarised): 62 s on 4 vCPUs (Intel Xeon).", "r²SCAN single point with band energies, 2 runs (6 atoms, 1,152 k-points, spin-polarised): 15 s (bands at 252 k-points) and 34 s (bands at 320 k-points) on 16 vCPUs.", "BoltzTraP2, band interpolation and Boltzmann transport, 2 runs (6 atoms, 8 bands): 6 s (105 irreducible k-points) and 6 s (252 irreducible k-points) on 4 vCPUs (AMD EPYC).", "Together these used 18 vCPU-minutes."]}}